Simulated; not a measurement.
{"formula": "Na3CrNp2N6", "space_group": "C2/m", "property": "Bader charges", "method": {"name": "r²SCAN, with Bader's analysis of the density", "program": "our DFT code", "known_error": "In our tests on over 100 crystals, our DFT code's and VASP's mean charges of an element differed by 0.01 e in the median, and by about 0.3 e at most, in perchlorates, where our DFT code's match a calculation with all the electrons."}, "notes": ["A Bader charge is not an oxidation state: in a salt it's usually smaller, and in an alloy it also counts how the atoms share the space.", "Our own script averages the atoms' charges, and gives any maximum of the density on a bond between two like atoms of a non-metal or metalloid to those atoms.", "The values leave out spin–orbit coupling.", "The remaining notes are on the crystal's structure and ground state.", "A partly filled 5f shell has several states in r²SCAN, and a calculation can end in one that is up to 0.1 eV per atom above the lowest, with another gap and another ranking of the magnetic orders.", "The ground state's moments on neptunium are the spins alone, without the orbital moments that spin–orbit coupling brings. The real moments on neptunium, and their order, may be quite different, or they may vanish.", "r²SCAN puts the filled 5f levels of neptunium too high and the empty ones too low, so the real gap may be much wider than r²SCAN's.", "r²SCAN can choose the wrong magnetic order, or give one to a crystal that really has none."], "caution": "The crystal's structure or ground state is in some doubt; see the notes after the results.", "structure": {"cell": {"a": 5.678, "b": 9.885, "c": 5.894, "beta": 108.32}, "sites": [["Na", "2a", 0, 0, 0], ["Na", "4g", 0, 0.3418, 0], ["Cr", "2d", 0, 0.5, 0.5], ["Np", "4h", 0, 0.1665, 0.5], ["N", "4i", 0.2298, 0, 0.6876], ["N", "8j", 0.2293, 0.3341, 0.6875]], "relaxed_in": "r²SCAN", "starting_structure": "a calculated one from the Alexandria database"}, "values": {"mean_charges_e": {"Na": 0.84, "Cr": 1.59, "Np": 2.3, "N": -1.46}, "mean_basin_volumes_Å3": {"Na": 8.5, "Cr": 9.3, "Np": 15.0, "N": 15.4}}, "ground_state": {"method": "r²SCAN", "program": "our DFT code", "energy_above_hull_meV_per_atom": 40, "magnetic_order": "ferromagnetic", "kind_of_order_is_decided_in_this_method": false}, "notes_on_the_results": {"notes": ["The remaining notes are on the crystal's structure and ground state.", "The magnetic order is undecided, since the lowest states are too close to rank with confidence.", "The gap depends on the order: in r²SCAN and on the same k-points, another state, with opposed spins and no net moment, has a gap that is 0.09 eV wider."]}, "run_times": {"this_property": ["Our DFT code, r²SCAN single point with Bader charges (12 atoms, 294 k-points, spin-polarised): 32 s on 16 vCPUs (Intel Xeon)."]}}